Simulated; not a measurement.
{"formula": "C2HCsN8", "space_group": "Pc", "property": "Bader charges", "method": {"name": "r²SCAN+rVV10, with Bader's analysis of the density", "program": "our DFT code", "known_error": "In our tests on over 100 crystals, our DFT code's and VASP's mean charges of an element differed by 0.01 e in the median, and by about 0.3 e at most, in perchlorates, where our DFT code's match a calculation with all the electrons."}, "notes": ["Sites are numbered by element in the order of the structure's list, and are given only where an element's atoms differ by 0.05 e or more.", "A Bader charge is not an oxidation state: in a salt it's usually smaller, and in an alloy it also counts how the atoms share the space.", "Our own script averages the atoms' charges, and gives any maximum of the density on a bond between two like atoms of a non-metal or metalloid to those atoms.", "The remaining notes are on the crystal's structure and ground state.", "The gap in r²SCAN+rVV10 is typically 20 to 30% too narrow, by our tests."], "values": {"mean_charges_e": {"Cs": 0.9, "C": 1.07, "N": -0.45, "H": 0.58}, "charges_of_unlike_sites_e": {"N1": -0.22, "N2": -0.33, "N3": -0.11, "N4": -0.66, "N5": -0.71, "N6": -0.86, "N7": -0.65, "N8": -0.19, "N9": -0.12, "N10": -0.17, "N11": -0.15, "N12": -0.71, "N13": -0.75, "N14": -0.71, "N15": -0.71, "N16": -0.17}, "mean_basin_volumes_Å3": {"Cs": 35.4, "C": 6.7, "N": 13.6, "H": 1.9}}, "structure": {"cell": {"a": 4.585, "b": 8.644, "c": 16.222, "beta": 95.04}, "sites": [["Cs", "2a", 0, 0.019, 0], ["Cs", "2a", 0.213, 0.4645, 0.6121], ["C", "2a", 0.5132, 0.2861, 0.8329], ["C", "2a", 0.607, 0.2628, 0.3522], ["C", "2a", 0.6242, 0.2414, 0.2648], ["C", "2a", 0.7081, 0.2095, 0.7808], ["N", "2a", 0.0283, 0.061, 0.7407], ["N", "2a", 0.1999, 0.4306, 0.8743], ["N", "2a", 0.2941, 0.346, 0.9386], ["N", "2a", 0.3287, 0.3988, 0.8069], ["N", "2a", 0.4176, 0.1893, 0.3964], ["N", "2a", 0.4523, 0.1462, 0.2169], ["N", "2a", 0.4949, 0.2526, 0.9137], ["N", "2a", 0.4719, 0.2454, 0.4729], ["N", "2a", 0.5297, 0.1568, 0.1397], ["N", "2a", 0.685, 0.3481, 0.4747], ["N", "2a", 0.7429, 0.2563, 0.1411], ["N", "2a", 0.7277, 0.2436, 0.7008], ["N", "2a", 0.7742, 0.3614, 0.3991], ["N", "2a", 0.8076, 0.3119, 0.2181], ["N", "2a", 0.8922, 0.0966, 0.8072], ["N", "2a", 0.9314, 0.1478, 0.6772], ["H", "2a", 0.0329, 0.4832, 0.3789], ["H", "2a", 0.2811, 0.067, 0.2314]], "relaxed_in": "r²SCAN+rVV10", "starting_structure": "a calculated one from the Materials Cloud three-dimensional crystals database, as copied in the data set Massive Atomic Diversity"}, "ground_state": {"method": "r²SCAN+rVV10", "program": "our DFT code", "energy_above_hull_meV_per_atom": 217, "magnetic_order": "none"}, "run_times": {"this_property": ["Our DFT code, r²SCAN+rVV10 single point with Bader charges (48 atoms, 72 k-points): 60 s on 16 vCPUs (AMD EPYC)."]}}